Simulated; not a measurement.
{"series": "Rh(acac)(cod)* + O* → Rh(cod)* + CH3C(O)2CHC(CH3)O* (acac is acetylacetonate, C5H7O2) (cod is 1,5-cyclooctadiene, C8H12), on the clean faces of conductors", "what_changes": "the face", "about": "These values are gathered from the members' own records, and the series may have further members that aren't given here. A pair of members is compared in the methods that have both. The methods disagree on it if two put it in opposite orders, each by more than any stated margin, and it's otherwise too close to tell if one is within that margin. Signs are counted likewise. A percentage is null where the mean size is within the margin. Agreement between methods doesn't show that they're right.", "quantities": [{"quantity": "the reaction's energy, in eV", "methods_and_checks": ["Plane-wave PAW DFT. rev-vdW-DF2 made the structures and vibrations, from starts that learned potentials proposed, and r²SCAN+rVV10, optB88-vdW and RPBE are single points on those structures. optB88-vdW is close kin to rev-vdW-DF2, so their agreement shows little, and RPBE has no dispersion, so it binds large fragments too weakly. A star marks what is adsorbed. Each fragment is alone in its cell on a clean face, where a film that grows is crowded and rough. Energies are electronic, with no zero-point energy unless they say so. Against 9 binding energies of H, O and small molecules on Ru, Rh and Ir, derived from measurements, the mean absolute error was 0.33 eV (29% of the mean size) in rev-vdW-DF2, 0.49 (43%) in r²SCAN+rVV10, 0.33 (29%) in optB88-vdW and 0.29 (25%) in RPBE. In rev-vdW-DF2, all of them were too strong. RPBE's error is mostly that of NH₃ and two alkanes, which it binds too weakly or not at all. In rev-vdW-DF2, 7 differences between them of over 0.2 eV (0.61 on average) were 25% off, and 100% had the right sign. So rev-vdW-DF2 missed our pass mark (0.2 eV and 25%, with differences under 50% off and 85% right in sign). Trends between faces are barely tested. No measured case had a halogen, a precursor or a large ligand, or was on Mo or a compound. In all 26 whole reactions that were checked against tabulated enthalpies (of metal halides, carbonyls and RuO₄), all four methods put the way from the gaseous precursor to the film too far uphill, by a mean 1.6 to 1.9 eV a molecule (47% to 57% of the mean size). Their spread doesn't show this error, and how it's shared among the steps is unknown."], "members": [{"member": "Rh(100)", "rev-vdW-DF2": 0.29, "r²SCAN+rVV10": 0.41, "optB88-vdW": 0.24, "RPBE": -0.24}, {"member": "Rh(111)", "note": "Rh(acac)(cod)* is taken as it lands from the gas, with no full bond from its Rh to the slab. A form with one may be much lower, and may be the one in which it lands on another face.", "rev-vdW-DF2": 0.91, "r²SCAN+rVV10": 1.1, "optB88-vdW": 0.91, "RPBE": 0.32}, {"member": "Rh(211)", "rev-vdW-DF2": 0.06, "r²SCAN+rVV10": -0.06, "optB88-vdW": 0.1, "RPBE": 0.3}], "agreement": {"margin": 0.05, "all methods but RPBE": {"on_each_member's_sign": {"agree": 2, "disagree": 1}, "on_each_pair's_order": {"agree": 3, "disagree": 0}}, "all methods": {"on_each_member's_sign": {"agree": 1, "disagree": 2}, "on_each_pair's_order": {"agree": 1, "disagree": 1, "too_close_to_tell": 1}}, "r²SCAN+rVV10 against rev-vdW-DF2": {"on_each_member's_sign": {"agree": 2, "disagree": 1}, "on_each_pair's_order": {"agree": 3, "disagree": 0}, "mean_difference": 0.0633, "mean_absolute_difference_as_percent_of_the_mean_size": 34.1, "mean_absolute_difference_in_changes_between_members_as_percent_of_their_mean_size": 36.5}, "optB88-vdW against rev-vdW-DF2": {"on_each_member's_sign": {"agree": 3, "disagree": 0}, "on_each_pair's_order": {"agree": 3, "disagree": 0}, "mean_difference": -0.00333, "mean_absolute_difference_as_percent_of_the_mean_size": 7.1, "mean_absolute_difference_in_changes_between_members_as_percent_of_their_mean_size": 10.6}, "RPBE against rev-vdW-DF2": {"on_each_member's_sign": {"agree": 2, "disagree": 1}, "on_each_pair's_order": {"agree": 1, "disagree": 1, "too_close_to_tell": 1}, "mean_difference": -0.293, "mean_absolute_difference_as_percent_of_the_mean_size": 107.9, "mean_absolute_difference_in_changes_between_members_as_percent_of_their_mean_size": 97.6}}}, {"quantity": "the barrier, as the rise from the reactants to the highest of them, the top and the products, in eV", "methods_and_checks": ["Plane-wave PAW DFT. rev-vdW-DF2 made the structures and vibrations, from starts that learned potentials proposed, and r²SCAN+rVV10, optB88-vdW and RPBE are single points on those structures. optB88-vdW is close kin to rev-vdW-DF2, so their agreement shows little, and RPBE has no dispersion, so it binds large fragments too weakly. A star marks what is adsorbed. Each fragment is alone in its cell on a clean face, where a film that grows is crowded and rough. Energies are electronic, with no zero-point energy unless they say so. Against 15 barriers of small molecules on Ru, Rh, Ir and NiAl, derived from measurements (three are those of functionals that match molecular beams, one of them RPBE), the mean absolute error was 0.41 eV (46% of the mean size) in rev-vdW-DF2, 0.50 (55%) in r²SCAN+rVV10, 0.35 (39%) in optB88-vdW and 0.16 (18%) in RPBE. On average rev-vdW-DF2 put the 7 from the gas 0.56 eV (77%) too low, the 5 splittings on the surface 0.29 eV (31%) too low and the 3 recombinations 0.28 eV (22%) too high. In rev-vdW-DF2, 29 differences between them of over 0.2 eV (0.87 on average) were 58% off, and 86% had the right sign. So rev-vdW-DF2 missed our pass mark (0.2 eV and 25%, with differences under 50% off and 85% right in sign). RPBE met it. Trends between faces are barely tested. No measured case had a halogen, a precursor or a large ligand, or was on Mo or a silicide. In all 26 whole reactions that were checked against tabulated enthalpies (of metal halides, carbonyls and RuO₄), all four methods put the way from the gaseous precursor to the film too far uphill, by a mean 1.6 to 1.9 eV a molecule (47% to 57% of the mean size). Their spread doesn't show this error, and how it's shared among the steps is unknown."], "members": [{"member": "Rh(100)", "note": "On the lowest proposed path DFT couldn't converge this step's saddle, so the barrier is only an estimate, which may be too high or too low.", "r²SCAN+rVV10": 0.93, "optB88-vdW": 0.65, "RPBE": 0.36}, {"member": "Rh(111)", "note": "Rh(acac)(cod)* is taken as it lands from the gas, with no full bond from its Rh to the slab. A form with one may be much lower, and may be the one in which it lands on another face. ", "rev-vdW-DF2": 1.28, "r²SCAN+rVV10": 1.39, "optB88-vdW": 1.22, "RPBE": 1.15}, {"member": "Rh(211)", "note": "On the lowest proposed path DFT couldn't converge this step's saddle, so the barrier is only an estimate, which may be too high or too low. ", "rev-vdW-DF2": 1.76, "r²SCAN+rVV10": 1.86, "optB88-vdW": 1.64, "RPBE": 1.37}]}]}